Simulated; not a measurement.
{"formula": "AlSb0.745As0.255", "space_group": "F-43m", "property": "random alloy", "of": {"alloy": "AlSb1-xAsx", "x": 0.255}, "method": {"name": "r²SCAN+rVV10 on a special quasirandom cell of 110 atoms, at 0 K and without the entropy of mixing; the gap is HSE06's without spin–orbit coupling, self-consistent on one k-point, plus what a dense mesh adds in the end members, and with degenerate band edges averaged", "program": "The DFT code, and icet 4.0 for the arrangement", "known_error": "In our tests on 14 alloys of tetrahedral semiconductors, the gap (with spin–orbit coupling, where that was calculated) was on average 0.2 eV narrower than the measured one (mostly at low temperature); outside the nitrides the bowing was on average 0.1 eV off, and usually too small; and six alloys' interaction parameters lay on average 0.03 eV from those fitted to phase diagrams, usually above."}, "notes": ["The distances are means over each shared site's 4 nearest atoms.", "The formation energy is relative to fcc Al, rhombohedral Sb and grey As.", "Our list of phases has no other structure of this formula, so none was compared.", "Coordinates of k are in the reciprocal axes of the conventional cell."], "values": {"band_gap_eV": 1.73, "band_gap_with_spin_orbit_eV": 1.56, "gap_type": "indirect", "valence_top_at": "Γ", "conduction_bottom_at": "near k = (0.89, 0, 0)", "least_direct_gap_at_the_points_calculated_eV": 3.0, "gaps_to_the_conduction_edge_at_other_points_eV": {"L": 2.02}, "bowing_at_this_x_eV": 0.67, "end_members_gaps_in_this_structure_eV": {"AlSb": 1.76, "AlAs": 2.15}, "mixing_energy_meV_per_atom": 19.9, "interaction_parameter_eV_per_shared_site": 0.21, "formation_energy_eV_per_atom": -0.312, "density_g_per_cm3": 4.15, "volume_Å3_per_atom": 27.39, "volume_above_vegards_law_percent": -0.2, "mean_nearest_neighbour_distances_Å": {"Al–Sb": 2.65, "Al–As": 2.5}}, "structure": {"cell": {"a": 6.029}, "sites": [["Al", "4a", 0, 0, 0], [{"Sb": 0.745, "As": 0.255}, "4c", 0.25, 0.25, 0.25]], "relaxed_in": "r²SCAN+rVV10", "starting_structure": "one between the relaxed AlSb and AlAs, both begun in the structure of AlSb, which is a measured one from the Crystallography Open Database"}, "ground_state": {"method": "r²SCAN+rVV10", "program": "dft", "energy_above_hull_meV_per_atom": 20}, "notes_on_the_results": {"notes": ["The gap with spin–orbit coupling is HSE06's, less the 0.17 eV that the coupling takes from r²SCAN+rVV10's gap in this cell.", "The structure is the supercell's average, in AlSb's symmetry, and the atoms lie up to 0.23 Å from its sites. A learned potential took the relaxation's first steps, and DFT finished it."]}, "run_times": {"this_property": ["r²SCAN+rVV10 single point, 7 runs (2 atoms): from 2 s (9×9×9 k-mesh) to 8 s (6×6×6 k-mesh, spin-polarised) on 4 vCPUs, summing to 33 s.", "r²SCAN+rVV10 relaxation, 2 runs (2 atoms, 6×6×6 k-mesh, 4 steps): 4 to 6 s each on 4 vCPUs.", "r²SCAN+rVV10 relaxation (110 atoms, 2×2×2 k-mesh, 4 steps): 23 min on 16 vCPUs (AMD EPYC).", "r²SCAN+rVV10 single point with band energies, 8 runs (2 atoms): from 1 s (6×6×6 k-mesh, bands at 52 k-points) to 3 s (55 k-points, bands at 5 k-points) on 4 vCPUs, summing to 15 s.", "r²SCAN+rVV10 single point with band energies (110 atoms, 1 k-point, bands at 12 k-points): 21 min on 16 vCPUs (AMD EPYC).", "r²SCAN+rVV10+SOC single point with band energies, 4 runs (2 atoms): from 6 s (55 k-points, bands at 5 k-points) to 14 s (5×5×5 k-mesh, bands at 9 k-points) on 4 vCPUs, summing to 38 s.", "r²SCAN+rVV10+SOC single point with band energies (110 atoms, 1 k-point, bands at 2 k-points): 17 min on 32 vCPUs (AMD EPYC).", "The learned potential PET-MAD, first guess at the structure, which DFT may not use (2 atoms): 12 s on 4 vCPUs (Intel Xeon).", "The learned potential PET-MAD, relaxations of the shaken end members, with the choice of their supercell (110 atoms): 40 s on 4 vCPUs (Intel Xeon).", "HSE06 single point with band energies, 4 runs (2 atoms, bands at 5 k-points): from 7 s (6×6×6 k-mesh) to 26 s (55 k-points) on 16 vCPUs, summing to 62 s.", "icet and the learned potential PET-MAD, search for a special quasirandom structure, and its relaxation to start DFT from (110 atoms): 33 s on 4 vCPUs (Intel Xeon).", "HSE06 single point with unfolded bands (110 atoms, 1 k-point, bands at 4 k-points): 21 min on 32 vCPUs (AMD EPYC).", "Together these used 33 vCPU-hours.", "Of these, the runs added for a random alloy's supercell used 33 vCPU-hours.", "Its runs, timed or not, include those on its pure end members."]}}